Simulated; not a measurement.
{"formula": "Nb2P4O15", "space_group": "P-1", "property": "effective masses", "method": {"name": "r²SCAN without spin–orbit coupling or phonons, as the bare bands' conductivity masses, averaged over each edge's carriers at 300 K", "program": "The DFT code and BoltzTraP2 26.3.1"}, "notes": ["A carrier's mass is the harmonic mean over directions.", "The distance to the next band is the least at one k-point, among the states within 0.1 eV of the edge.", "A density-of-states mass gives the effective density of states at 300 K, and can lie under the conductivity mass where a band isn't parabolic.", "Coordinates of k are in the reciprocal axes of the conventional cell.", "The remaining notes are on the crystal's structure and ground state.", "In a wide-gap oxide of Ti, V, Nb, Ta, Mo or W, the gap in r²SCAN is typically 0 to 15% below the measured edge of absorption, by our tests."], "caution": "Some of these results are doubtful; see the notes after them.", "values": {"electron_mass_mₑ": 7.3, "electron_masses_by_direction_mₑ": {"at 19° from c": 3.6, "at 19° from a": 9.7, "at 6° from the normal to the ac plane": 34}, "electron_density_of_states_mass_mₑ": 5.6, "effective_density_of_conduction_states_at_300_K_per_cm3": 3.3e+20, "conduction_bottom_at": "Γ", "distance_to_the_next_conduction_band_eV": 0.05, "hole_mass_mₑ": 6.0, "hole_masses_by_direction_mₑ": {"at 3° from c": 2.8, "at 19° from [110]": 9.9, "at 13° from [1−10]": 23}, "hole_density_of_states_mass_mₑ": 6.0, "effective_density_of_valence_states_at_300_K_per_cm3": 3.7e+20, "valence_top_at": "zone-boundary point k = (0.5, 0.5, 0)", "distance_to_the_next_valence_band_eV": 0.0}, "structure": {"cell": {"a": 6.686, "b": 8.428, "c": 11.06, "alpha": 74.47, "beta": 89.27, "gamma": 89.57}, "sites": [["Nb", "2i", 0.2358, 0.2933, 0.154], ["Nb", "2i", 0.2551, 0.2974, 0.6471], ["P", "2i", 0.0609, 0.6825, 0.5955], ["P", "2i", 0.1199, 0.9137, 0.1206], ["P", "2i", 0.3785, 0.9163, 0.6223], ["P", "2i", 0.4418, 0.6803, 0.1032], ["O", "1a", 0, 0, 0], ["O", "1f", 0.5, 0, 0.5], ["O", "2i", 0.0038, 0.2099, 0.791], ["O", "2i", 0.0193, 0.3181, 0.5314], ["O", "2i", 0.0266, 0.3331, 0.0662], ["O", "2i", 0.1, 0.2747, 0.3206], ["O", "2i", 0.1759, 0.5282, 0.6578], ["O", "2i", 0.2104, 0.8333, 0.5618], ["O", "2i", 0.2166, 0.0443, 0.1711], ["O", "2i", 0.2752, 0.049, 0.6695], ["O", "2i", 0.2931, 0.8323, 0.0586], ["O", "2i", 0.3212, 0.5254, 0.1525], ["O", "2i", 0.4335, 0.3371, 0.533], ["O", "2i", 0.4401, 0.3166, 0.0143], ["O", "2i", 0.4303, 0.2816, 0.7961], ["O", "2i", 0.4987, 0.7972, 0.7155]], "relaxed_in": "r²SCAN", "starting_structure": "a calculated one from the Open Quantum Materials Database"}, "ground_state": {"method": "r²SCAN", "program": "dft", "energy_above_hull_meV_per_atom": 16, "magnetic_order": "none"}, "notes_on_the_results": {"on_the_method": {"known_error": "We have no test on bands as narrow as its electrons' and holes', whose masses depend strongly on the functional, and whose real carriers often hop as small polarons."}}, "run_times": {"this_property": ["r²SCAN single point with band energies, 5 runs (42 atoms, 18 k-points): from 20 s (bands at 46 k-points) to 69 s (bands at 320 k-points) on 16 vCPUs (AMD EPYC), summing to 4.0 min.", "BoltzTraP2, band interpolation and Boltzmann transport (42 atoms, 14 bands, 409 irreducible k-points): 8 s on 4 vCPUs (AMD EPYC).", "Together these used 64 vCPU-minutes."]}}